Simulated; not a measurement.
{"formula": "Fe7Co", "space_group": "Pmmm", "property": "magnetocrystalline anisotropy and orbital moments", "method": {"name": "r²SCAN with spin–orbit coupling, in the projected form, by second variation, summed by tetrahedra", "program": "dft", "known_error": "On 20 ferromagnetic metals in our tests, given their measured structures and orders, it had the measured easy direction for 16 and the anisotropy constant within a factor of two for 10, but another order can reverse its sign. r²SCAN has no unique form for spins that can tilt. On 60 random magnets with small cells, in the DFT code but with smearing, older PAW data and coarser k-meshes, the spin–orbit part in its multicollinear form, which we trust less, differed from the projected form's by a median of 21%, and had the other sign for 6. In the projected form, second variation came within 10% of self-consistent runs for 56 of the 58 of those that had both."}, "notes": ["The anisotropy field is 2K/M, the magnetic hardness is √(K/μ₀M²), and the bound on the energy product is for a coercivity as large as that field.", "The anisotropy is for 0 K, and includes the dipolar energy. We haven't tested the orbital moments against measurements.", "An element's sites are numbered as they come in the structure.", "The remaining notes are on the crystal's structure and ground state.", "r²SCAN puts the magnetic metals Cr, Fe and Co too low in energy beside many of their compounds, so one that has been made can seem unstable, most of all where that element is among its competing phases.", "r²SCAN can give a metal moments that are too large, or that the real one lacks, and can choose the wrong order."], "values": {"anisotropy_constant_MJ_per_m3": 0.26, "anisotropy_energy_meV_per_magnetic_atom": 0.019, "easy_axis": "a", "direction_is_clear_of_the_k_point_error": true, "anisotropy_field_T": 0.26, "magnetic_hardness_parameter": 0.23, "bound_on_the_energy_product_kJ_per_m3": 476, "spin_magnetisation_T": 2.55, "orbital_moments_μB": {"spins along a": {"Fe1": 0.046, "Fe2": 0.05, "Fe3": 0.047, "Fe4": 0.048, "Fe5": 0.048, "Co": 0.07}, "spins along b": {"Fe1": 0.046, "Fe2": 0.047, "Fe3": 0.047, "Fe4": 0.047, "Fe5": 0.047, "Co": 0.067}}}, "structure": {"cell": {"a": 2.843, "b": 4.039, "c": 8.081}, "sites": [["Fe", "1a", 0, 0, 0], ["Fe", "1c", 0, 0, 0.5], ["Fe", "1f", 0.5, 0.5, 0], ["Fe", "2r", 0, 0.5, 0.2542], ["Fe", "2s", 0.5, 0, 0.2482], ["Co", "1h", 0.5, 0.5, 0.5]], "relaxed_in": "r²SCAN", "starting_structure": "a calculated one from the Alexandria database"}, "ground_state": {"method": "r²SCAN", "program": "dft", "energy_above_hull_meV_per_atom": 3, "magnetic_order": "ferromagnetic"}, "notes_on_the_results": {"notes": ["Spin–orbit coupling is added to the collinear state by second variation. In r²SCAN the spin moments within atomic spheres are Fe1 2.74, Fe2 2.91, Fe3 2.82, Fe4 2.84, Fe5 2.74, Co 1.91 μB. The magnetic atoms are taken to be those of Fe1, Fe2, Fe3, Fe4, Fe5 and Co.", "The easiest direction is a. Spins along b cost 0.0192 meV per magnetic atom more, and along c, the hardest, 0.0192. The barrier between the first two is K = 0.265 MJ/m³, to within about 0.020 from the k-points and how they are summed.", "In meV per magnetic atom, the energy along b less that along a is made of +0.0180 from spin–orbit coupling in second variation with smearing, +0.0010 from removing the smearing and +0.0002 from the dipolar fields between the atoms (without a sample's shape). Half the change in each element's spin–orbit energy is Fe +0.0110, Co +0.0064. That splits what two elements cause together equally between them, and would add up to the first part if second order were exact.", "Orbital moments are means over a site's atoms, projected on orthogonalised (Löwdin) atomic orbitals, in second variation, and positive where parallel to the atom's spin.", "The dipolar part is summed over the spin density of the run without spin–orbit coupling. It leaves out each atom's field on itself, taking an atom to be all the points that lie nearest to it.", "In its projected form, r²SCAN sees the spin density only along the direction that is being tested, so a tilt of the spins away from that direction has no exchange field.", "The finest k-mesh has 4,680 points. The directions' energies are summed on it by tetrahedra, which have no smearing but converge more slowly with the k-mesh. The density, the spin and orbital moments and the elements' shares have a Gaussian smearing of 0.1 eV. The PAW data and the cutoff, of 561 eV, are the defaults of the DFT code."]}, "run_times": {"this_property": ["r²SCAN single point (8 atoms, 585 k-points, spin-polarised): 54 s on 4 vCPUs (Intel Xeon).", "NumPy and SciPy, dipolar sum over the spin density: 6 s on 4 vCPUs (Intel Xeon).", "r²SCAN single point with force-theorem magnetic anisotropy, continued from the converged state (8 atoms, 585 k-points, 4,680-point k-mesh for the non-self-consistent bands, spin-polarised): 12 min on 4 vCPUs (Intel Xeon).", "Together these used 51 vCPU-minutes."]}}